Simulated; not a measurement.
{"formula": "CaRhPd2B", "space_group": "P4/mmm", "property": "relaxed structure and formation energy", "method": {"name": "r²SCAN", "program": "dft", "known_error": "On alloys and other crystals with few anions or none in our tests, it missed measured formation enthalpies by 0.05 eV per atom and volumes by 1.5% on average. Its competing phases and elements may have used any of our builds. Put on one zero, their energies agreed within 0.13 meV per atom in nine of ten, but about one magnetic run in fifty ended in another state."}, "notes": ["A learned potential took the relaxation's first steps, and DFT finished it. No distortion of lower symmetry was looked for, except any that an order of spins or orbitals brings, so the crystal may be unstable against one.", "The hull is built from a list of measured and predicted phases of these elements, in the same method. Most of those were relaxed by a learned potential and then loosely by DFT, which in a few left the potential's cell as it was.", "In our tests the cohesive energies of 22 transition metals missed by 0.4 eV per atom on average, and a compound carries its elements' errors in proportion.", "The states at the Fermi level are averaged over about 0.1 eV.", "Our list of phases has no other structure of this formula, so none was compared."], "structure": {"cell": {"a": 4.262, "c": 4.148}, "sites": [["Ca", "1a", 0, 0, 0], ["Rh", "1c", 0.5, 0.5, 0], ["Pd", "2e", 0, 0.5, 0.5], ["B", "1d", 0.5, 0.5, 0.5]], "relaxed_in": "r²SCAN", "before_relaxation": {"source": "a calculated one from the Alexandria database", "space_group": "P4/mmm", "cell": {"a": 4.301, "c": 4.181}, "sites": [["Ca", "1a", 0, 0, 0], ["Rh", "1c", 0.5, 0.5, 0], ["Pd", "2e", 0, 0.5, 0.5], ["B", "1d", 0.5, 0.5, 0.5]]}}, "values": {"formation_energy_eV_per_atom": -0.616, "energy_above_hull_meV_per_atom": 78, "cohesive_energy_eV_per_atom": 5.0, "band_gap_eV": 0.0, "states_at_fermi_level_per_eV_per_atom": 0.14, "unenhanced_sommerfeld_coefficient_mJ_per_K2_per_mol_of_atoms": 0.32, "density_g_per_cm3": 8.08, "volume_Å3_per_atom": 15.07, "magnetic_order": "none", "dimensions_of_bonding": 3, "is_polar": false, "nearest_neighbours_Å": {"Rh–B": 2.07, "Pd–B": 2.13, "Ca–Pd": 2.97}, "neighbours": {"Ca": "8 Pd at 2.97 Å and 4 Rh at 3.01 Å [cuboctahedron]", "Rh": "2 B at 2.07 Å (180° apart), 8 Pd at 2.97 Å and 4 Ca at 3.01 Å", "Pd": "2 B at 2.13 Å (180° apart), 4 Ca at 2.97 Å, 4 Rh at 2.97 Å and 4 Pd at 3.01 Å", "B": "2 Rh at 2.07 Å and 4 Pd at 2.13 Å [BRh₂Pd₄ octahedron]"}, "lowest_mixture_of_other_formulas": [{"formula": "Ca2Pd6B", "space_group": "Fm-3m", "share_of_atoms": 0.6, "formation_energy_eV_per_atom": -0.699, "structure_is_from": "Alexandria"}, {"formula": "CaRh3B2", "space_group": "P6/mmm", "share_of_atoms": 0.4, "formation_energy_eV_per_atom": -0.687, "structure_is_from": "the Materials Project"}], "energy_above_that_mixture_meV_per_atom": 78}, "notes_on_the_results": {"notes": ["The formation energy is relative to fcc Ca, fcc Rh, fcc Pd (ferromagnetic in r²SCAN, unlike the real metal; the moments lower that metal by about 10 meV per Pd atom) and α-rhombohedral B.", "No lower state came from starting with parallel spins.", "Its electrons could fill whole bands, but these overlap the next by at least 1.47 eV."]}, "run_times": {"relaxation_and_ground_state": ["The learned potential PET-MAD, first guess at the structure, which DFT may not use (5 atoms): 11 s on 4 vCPUs (AMD EPYC).", "r²SCAN single point, 5 runs (5 atoms): from 5 s (108 k-points, spin-polarised) to 11 s (384 k-points, spin-polarised, light settings) on 4 vCPUs (AMD EPYC), summing to 43 s.", "r²SCAN relaxation, 2 runs (5 atoms, 4 steps): 10 s (490 k-points) and 18 s (1,134 k-points) on 4 vCPUs (AMD EPYC).", "r²SCAN single point with band energies (5 atoms, 588 k-points, bands at 270 k-points): 15 s on 4 vCPUs (AMD EPYC).", "Together these used 6.5 vCPU-minutes."]}}